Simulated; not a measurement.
{"formula": "Ca3Ga3Si", "space_group": "C2/m", "property": "optical response and colour of a metal", "method": {"name": "r²SCAN", "program": "dft", "known_error": "In our tests on 21 metals, its reflectance near 633 nm missed the measured one by 4 percentage points in the median, but by 19 to 28 in copper, TiN and AuAl₂, and in an earlier test by 38 in VN."}, "notes": ["The spectrum is that of independent particles, without local fields or spin–orbit coupling. The free electrons' damping isn't calculated, but taken as 0.1 eV. The transitions between bands are smeared by 0.1 eV, and their lifetimes, which would smooth peaks and dips, are left out.", "A reflectance is a flat surface's at normal incidence, and the colour is that of its mirror reflection in daylight. They and ε are means over polarisations. The film is free-standing and has that mean ε, and the sunlight is AM1.5G. The sphere is far smaller than the wavelength, and a value for a range is a mean over photon energy. The dip is the lowest clear local minimum from 390 to 750 nm, and its place is only rough.", "The lowest plasmon is taken as the first energy at which ε₁ rises through zero with an ε₂ under 2, or under 5 if that zero is sharp. The strongest peak of energy loss can lie far higher. Over 8 eV ε₁ often grazes zero, so the plasmon can be many eV wide, and another zero could have counted. Its energy hasn't been tested against measurement."], "structure": {"cell": {"a": 11.218, "b": 4.209, "c": 14.694, "beta": 108.42}, "sites": [["Ca", "4i", 0.0115, 0, 0.3831], ["Ca", "4i", 0.1122, 0, 0.9239], ["Ca", "4i", 0.2372, 0, 0.2304], ["Ga", "4i", 0.3364, 0, 0.4602], ["Ga", "4i", 0.3993, 0, 0.9229], ["Ga", "4i", 0.4755, 0, 0.7692], ["Si", "4i", 0.2824, 0, 0.6194]], "relaxed_in": "r²SCAN", "starting_structure": "a calculated one from the Alexandria database"}, "values": {"unscreened_plasma_energy_of_free_electrons_eV": 2.79, "least_unscreened_plasma_energy_over_polarisations_eV": 1.6, "polarisation_of_plasmon_and_onset": "in the direction in which the crystal conducts best", "lowest_plasmon_eV": 12.82, "interband_onset_eV": null, "reflectance_percent": {"450 nm": 49, "550 nm": 47, "633 nm": 49, "650 nm": 50}, "permittivity_at_633_nm": {"ε1": 1.7, "ε2": 16}, "dip_in_reflectance": {"wavelength_nm": 540, "reflectance_percent": 47}, "interband_ε2": {"0.5 eV": 39, "0.75 eV": 29, "1 eV": 25, "1.25 eV": 20, "1.5 eV": 20, "2 eV": 16, "3 eV": 15, "5 eV": 5.8}, "colour_CIELAB": {"L*": 75, "a*": 2, "b*": -1, "C*": 2}, "sunlight_absorbed_by_an_opaque_piece_percent": 46, "daylight_through_a_10_nm_film_percent": 28, "width_of_hyperbolic_range_eV": 0.0, "absorption_of_a_small_sphere_in_water_um2_per_um3": {"400 to 700 nm": 16, "700 to 1350 nm": 6.5}, "mean_interband_ε2_from_800_to_2500_nm": 25}, "ground_state": {"method": "r²SCAN", "program": "dft", "energy_above_hull_meV_per_atom": 99, "magnetic_order": "none"}, "notes_on_the_results": {"notes": ["The free electrons' plasma energy is 2.79 eV (4.2 along b, 1.9 at 3° from a and 1.6 nearly perpendicular to the ab plane). The plasmon is given for light polarised in the direction in which the crystal conducts best. That polarisation's ε₁ first rises through zero at 2.48 eV, but with an ε₂ of 9.4 that is too damped to count as a plasmon. The lowest zero that is sharp, or has little loss, is the plasmon at 12.82 eV.", "For light polarised in the direction in which the crystal conducts best, the ε₂ of the transitions between bands is already over 1 at 0.3 eV, the lowest energy that is looked at, so no onset is given. A clear window, in which it stays under 1 just above the plasmon, is looked for only where the plasmon lies under 5 eV.", "At 633 nm, by axis, ε is −2.8 + 12i along b, 3.0 + 17i along a and 5.0 + 19i perpendicular to the ab plane. Depending on the polarisation, the reflectance runs from 48 to 50%, a contrast of 3 points by the unrounded values.", "The absorption of a small sphere of it in water has no strong, clear peak between 0.5 and 5 eV, but rises to 85 μm² per μm³ by 5 eV. The sphere's plasmon needs ε₁ near −3.5 and a small ε₂.", "From 0.3 eV, the lowest energy that is looked at, to 2.47 eV, ε₁ is negative for one polarisation and positive for another, and that is the widest of several such stretches. But to count as hyperbolic it has to be larger in size than ε₂ in both, and no such range is 0.05 eV wide. Within that stretch it comes nearest at 0.76 eV, where ε is −38 + 29i along b and 18 + 34i perpendicular to the ab plane."]}, "run_times": {"this_property": ["r²SCAN single point with independent-particle optics (14 atoms, 200 k-points, 100-point k-mesh for the optics, 197 bands, k·p interpolation between the k-points): 69 s on 16 vCPUs (AMD EPYC)."]}}